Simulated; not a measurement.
{"material": "amorphous SiO₂/largely crystalline HfO₂ with an oxide layer of 50% Ba and 50% Tl, at 10.9×10¹⁴ cations/cm²", "family": "thinner and thicker dipole layers between amorphous silica and largely crystalline hafnia", "design": {"dopant": "Tl", "codopant": "Ba", "share": 50, "cations": 12}, "added_cations_1e14_per_cm2": {"Ba": 5.44, "Tl": 5.44}, "method": "Learned potentials made this structure. NEP89 quenched the two films, and PET-MAD relaxed them, and then, with every mass set to 25 u, melted the middle of the stack at 5000 K, held it at 3200 K for 4.5 ps, cooled it to 1400 K in 9 ps and then to 100 K, and relaxed it. r²SCAN at 500 eV (PAW, Γ point, dipole correction) then relaxed it for up to 12 steps, towards 0.12 eV/Å. Atoms tagged 0 stayed where the potentials put them, and those tagged 2 moved as one body. The undoped stacks' and crystalline oxides' values were calculated beforehand in the DFT code, with the same PAW files. A threshold shift is the vacuum step of a blank, which is the same stack with a layer of HfO₂, less this stack's. The blank's layer has as many cations as this one. What HSE06 adds to the blank is taken from a blank with eight. No cell was tested for whether bonds still join the silica to the hafnia.", "check_against_measurements": "At this dose the method failed its check. With La, Al and Y, mean shifts from the blank were 0.37 V off, where predicting no shift gives 0.29, though the three came out in the measured order. From the stack with no layer, which wasn't the check's zero, they were 0.20 V off. The measured values were interpolated or scaled from other doses, and the other elements and quantities are unchecked at this one. No measured shift was compared for Ba. No measured shift was compared for Tl.", "limits": "There is no silicon channel, gate metal or fixed charge, and the layer was put at the interface by hand. The potentials have no explicit long-range electrostatics. PET-MAD's energies favour large dipoles more than r²SCAN's do, so it probably exaggerates differences between layers. The slab's free faces can set its gap. The melt's height is fixed by an assumed volume for each oxide, which the added thickness mostly repeats.", "note": "This is one small glass. Its step scatters from glass to glass by 0.6 to 1.2 V, depending on the layer, so only the mean of many is a prediction. A state's shares are as the DFT code divides it among the atoms, and another division would give other shares.", "zero_of_the_shifts": "The blank only adds HfO₂ to HfO₂, which should shift nothing, yet its vacuum step lies 0.41 ± 0.05 V from that of the stack with no layer, for an unknown cause. So the zero of these shifts is unsure by about that much, and those from the blank were mostly more negative than the measured ones.", "threshold_shift_of_all_cells_V": {"mean": -1.543, "standard_error": 0.081, "cells": 124, "mean_from_the_stack_with_no_layer": -1.138}, "r2SCAN": {"vacuum_step_hafnia_less_silica_eV": 0.776, "slab_gap_eV": 2.96, "highest_filled_state_shares": {"Si": 0.0, "O": 0.73, "Hf": 0.03, "Ba": 0.01, "Tl": 0.23}, "lowest_empty_state_shares": {"Si": 0.03, "O": 0.33, "Hf": 0.02, "Ba": 0.05, "Tl": 0.56}, "threshold_shift_V": -1.418, "largest_force_left_eV_per_angstrom": 0.042, "dopants": {"Ba": {"effective_coordination_number": 5.31, "oxygen_bond_angstrom": 2.698, "share_of_its_oxygens_on_Si": 0.35, "share_of_its_oxygens_on_Hf": 0.81}, "Tl": {"effective_coordination_number": 3.07, "oxygen_bond_angstrom": 2.527, "share_of_its_oxygens_on_Si": 0.32, "share_of_its_oxygens_on_Hf": 0.68}}, "Si_O_Si_bridges": 44, "oxygens_on_one_Si": 8, "O_O_bonds": 0}, "structure_from_the_learned_potentials": {"cell_angstrom": [10.5, 10.5, 31.0], "elements": "Si Si O O Si O Si O Si Si O O O O O O Si O O Si O O Si O O O O O Si O O O O Si O O Si Si O O Si O Si Si O O Si Si O O O O O O Si O O O O O O O Si O O Si O Si Si O O Si O O O O O O Hf O Hf O O O Hf O O O O O O O Hf O O Hf O O O Hf O Hf Hf Hf Hf O Hf O Hf Hf O Hf O O O O O Hf O O Hf Hf O O Hf Hf O O O O O O O O O Hf Hf O O O Hf O Hf Hf Ba O O Ba O Ba Ba O Tl Tl O O Ba O Ba Tl Tl Tl O O Tl", "tags": "010100001110000111011110010011111110011000011100010101100011100111101110222111122111211111221222111121221221211221212112212121111211122211211112111111111111111111111", "positions_angstrom": [[4.026, 0.804, 6.071], [8.948, 3.857, 13.288], [7.85, 9.579, 5.225], [7.891, 6.103, 9.849], [6.425, 9.243, 5.983], [7.815, 1.216, 8.439], [9.622, 6.257, 5.9], [5.628, 2.714, 8.718], [4.574, 8.374, 10.699], [3.298, 3.207, 11.572], [0.252, 8.539, 10.649], [0.784, 2.546, 5.38], [5.471, 4.987, 5.431], [0.204, 5.222, 5.2], [9.85, 6.064, 7.519], [5.66, 7.617, 9.719], [6.992, 2.174, 9.438], [1.825, 9.495, 8.826], [6.724, 6.075, 7.492], [6.461, 6.31, 9.088], [10.494, 0.73, 10.553], [3.414, 3.78, 10.039], [1.473, 1.133, 11.09], [9.876, 7.841, 5.553], [8.093, 5.905, 5.391], [4.237, 1.884, 11.611], [2.8, 4.302, 5.319], [1.184, 4.244, 7.393], [8.701, 4.733, 10.285], [6.651, 1.372, 10.803], [1.313, 6.627, 9.0], [2.263, 1.47, 9.688], [7.544, 4.118, 14.041], [4.632, 3.963, 9.007], [5.523, 5.129, 9.691], [3.598, 0.368, 7.604], [8.024, 10.09, 8.348], [1.532, 8.146, 9.649], [4.593, 7.997, 12.283], [4.524, 2.376, 5.915], [1.084, 0.961, 5.683], [5.212, 10.276, 5.599], [9.383, 9.387, 5.795], [9.187, 0.872, 13.543], [10.203, 4.604, 9.659], [3.673, 4.253, 12.687], [1.238, 4.073, 5.781], [2.177, 0.593, 8.393], [4.113, 4.438, 7.572], [5.633, 0.357, 13.093], [6.049, 7.687, 5.584], [2.975, 7.982, 10.462], [2.629, 0.649, 5.203], [4.85, 9.98, 10.646], [5.36, 0.746, 11.556], [6.734, 9.429, 7.585], [9.28, 9.691, 7.4], [1.032, 0.646, 7.271], [7.892, 3.454, 9.769], [1.773, 2.56, 11.851], [9.215, 10.101, 12.43], [10.432, 10.447, 5.102], [4.257, 4.004, 6.015], [9.075, 2.307, 12.746], [8.763, 4.783, 11.889], [9.71, 9.826, 10.895], [8.448, 9.607, 9.859], [0.467, 5.274, 8.413], [6.166, 0.858, 14.582], [10.231, 4.358, 14.103], [2.024, 10.457, 12.035], [6.55, 6.152, 5.898], [5.525, 9.71, 25.086], [7.991, 8.29, 23.744], [2.975, 9.833, 25.199], [4.772, 4.449, 17.183], [9.693, 6.021, 20.148], [0.248, 1.052, 23.203], [2.064, 2.722, 18.972], [10.498, 9.861, 25.242], [9.827, 1.287, 24.89], [7.968, 0.642, 18.099], [0.098, 7.988, 23.032], [1.996, 6.193, 21.426], [9.594, 4.624, 24.757], [0.604, 4.193, 18.536], [6.331, 1.62, 20.236], [7.898, 8.533, 19.717], [2.651, 6.49, 18.186], [0.304, 4.716, 23.21], [3.086, 6.491, 25.127], [8.015, 4.439, 23.573], [4.686, 1.208, 21.208], [0.59, 2.95, 25.036], [8.46, 6.316, 25.217], [6.746, 9.895, 23.516], [5.512, 4.744, 20.156], [7.573, 3.978, 17.082], [5.356, 5.109, 23.036], [2.768, 8.58, 20.397], [5.555, 1.234, 23.281], [2.749, 8.809, 12.998], [4.23, 8.173, 24.638], [1.92, 2.946, 23.51], [7.971, 0.317, 20.062], [2.743, 8.2, 23.224], [1.631, 9.896, 23.593], [0.707, 1.23, 19.065], [4.282, 0.987, 24.89], [0.361, 1.069, 21.043], [7.471, 6.822, 21.693], [9.652, 7.966, 24.794], [0.4, 6.376, 25.098], [4.231, 7.001, 20.645], [2.82, 4.738, 23.283], [1.406, 2.727, 21.419], [5.808, 1.677, 25.898], [3.932, 4.852, 21.469], [1.754, 10.009, 21.525], [8.677, 2.896, 25.598], [6.956, 6.265, 23.7], [1.195, 5.842, 19.58], [8.066, 0.806, 24.169], [9.029, 1.872, 20.746], [4.349, 4.874, 24.792], [6.017, 8.079, 20.77], [2.417, 2.529, 17.033], [3.63, 1.627, 19.585], [0.749, 7.959, 19.837], [3.506, 2.951, 24.961], [5.769, 10.366, 15.781], [5.77, 7.306, 18.617], [1.581, 7.423, 13.552], [5.578, 6.703, 25.074], [2.76, 1.082, 23.369], [1.713, 6.4, 23.529], [4.537, 5.729, 18.719], [6.848, 9.9, 21.547], [6.038, 4.229, 25.578], [4.036, 2.959, 21.94], [6.252, 4.254, 15.701], [4.48, 9.641, 20.851], [9.393, 7.866, 20.93], [6.867, 2.744, 24.659], [7.967, 4.169, 20.799], [10.393, 0.891, 14.579], [7.805, 0.775, 14.439], [2.372, 1.605, 14.599], [2.987, 9.245, 18.605], [5.405, 1.749, 17.793], [9.642, 2.463, 16.999], [9.618, 9.894, 20.969], [10.408, 6.689, 15.128], [2.476, 4.826, 16.19], [3.089, 9.661, 14.635], [5.744, 6.046, 15.108], [4.306, 8.317, 16.473], [5.601, 2.34, 14.997], [5.86, 5.709, 12.662], [1.244, 5.493, 12.142], [8.059, 9.406, 16.537], [0.86, 9.527, 17.76], [5.5, 8.15, 22.964], [2.951, 4.494, 19.696], [8.093, 6.465, 17.84]]}, "structure_after_r2SCAN": {"cell_angstrom": [10.5, 10.5, 31.0], "elements": "Si Si O O Si O Si O Si Si O O O O O O Si O O Si O O Si O O O O O Si O O O O Si O O Si Si O O Si O Si Si O O Si Si O O O O O O Si O O O O O O O Si O O Si O Si Si O O Si O O O O O O Hf O Hf O O O Hf O O O O O O O Hf O O Hf O O O Hf O Hf Hf Hf Hf O Hf O Hf Hf O Hf O O O O O Hf O O Hf Hf O O Hf Hf O O O O O O O O O Hf Hf O O O Hf O Hf Hf Ba O O Ba O Ba Ba O Tl Tl O O Ba O Ba Tl Tl Tl O O Tl", "tags": "010100001110000111011110010011111110011000011100010101100011100111101110222111122111211111221222111121221221211221212112212121111211122211211112111111111111111111111", "positions_angstrom": [[4.026, 0.804, 6.071], [9.023, 3.639, 13.214], [7.85, 9.579, 5.225], [7.908, 6.072, 9.858], [6.425, 9.243, 5.983], [7.815, 1.216, 8.439], [9.622, 6.257, 5.9], [5.628, 2.714, 8.718], [4.623, 8.301, 10.652], [3.408, 3.082, 11.635], [0.28, 8.45, 10.58], [0.784, 2.546, 5.38], [5.471, 4.987, 5.431], [0.204, 5.222, 5.2], [9.85, 6.064, 7.519], [5.706, 7.614, 9.629], [6.988, 2.17, 9.425], [1.835, 9.471, 8.782], [6.724, 6.075, 7.492], [6.482, 6.28, 9.091], [10.578, 0.632, 10.589], [3.474, 3.656, 10.085], [1.563, 1.007, 11.148], [9.876, 7.841, 5.553], [8.093, 5.905, 5.391], [4.319, 1.738, 11.718], [2.8, 4.302, 5.319], [1.184, 4.244, 7.393], [8.703, 4.69, 10.265], [6.686, 1.362, 10.785], [1.359, 6.599, 8.935], [2.304, 1.399, 9.724], [7.636, 3.81, 14.007], [4.631, 3.949, 9.02], [5.518, 5.124, 9.69], [3.598, 0.368, 7.604], [8.024, 10.09, 8.348], [1.575, 8.112, 9.597], [4.655, 7.828, 12.2], [4.524, 2.376, 5.915], [1.084, 0.961, 5.683], [5.212, 10.276, 5.599], [9.383, 9.387, 5.795], [9.326, 0.674, 13.516], [10.205, 4.595, 9.644], [3.824, 4.157, 12.7], [1.238, 4.073, 5.781], [2.177, 0.593, 8.393], [4.113, 4.438, 7.572], [5.851, 0.082, 13.002], [6.049, 7.687, 5.584], [3.027, 7.94, 10.379], [2.629, 0.649, 5.203], [4.921, 9.9, 10.606], [5.458, 0.625, 11.546], [6.734, 9.429, 7.585], [9.28, 9.691, 7.4], [1.032, 0.646, 7.271], [7.9, 3.453, 9.664], [1.891, 2.415, 11.925], [9.273, 9.909, 12.404], [10.432, 10.447, 5.102], [4.257, 4.004, 6.015], [9.184, 2.089, 12.69], [8.728, 4.613, 11.858], [9.762, 9.736, 10.864], [8.476, 9.585, 9.839], [0.467, 5.274, 8.413], [6.33, 0.5, 14.531], [10.333, 4.21, 13.91], [2.125, 10.29, 12.032], [6.55, 6.152, 5.898], [5.695, 8.718, 24.996], [8.161, 7.299, 23.654], [3.145, 8.842, 25.109], [4.816, 3.831, 17.012], [9.765, 5.08, 20.081], [0.42, 0.088, 23.11], [2.247, 1.752, 18.992], [10.668, 8.869, 25.152], [9.997, 0.295, 24.799], [8.087, -0.271, 17.994], [0.242, 6.981, 22.934], [2.127, 5.268, 21.35], [9.764, 3.632, 24.666], [0.723, 3.216, 18.527], [6.519, 0.699, 20.17], [8.028, 7.602, 19.675], [2.682, 5.632, 18.225], [0.481, 3.715, 23.12], [3.256, 5.499, 25.037], [8.185, 3.447, 23.482], [4.885, 0.186, 21.118], [0.76, 1.958, 24.946], [8.63, 5.324, 25.127], [6.916, 8.903, 23.426], [5.64, 3.762, 19.952], [7.637, 3.264, 17.059], [5.547, 4.09, 22.935], [2.857, 7.558, 20.374], [5.724, 0.243, 23.19], [2.798, 8.562, 12.95], [4.4, 7.181, 24.548], [2.09, 1.954, 23.42], [8.098, -0.632, 19.956], [2.913, 7.208, 23.133], [1.801, 8.905, 23.503], [0.914, 0.221, 18.987], [4.452, -0.005, 24.8], [0.49, 0.08, 20.959], [7.593, 5.855, 21.608], [9.822, 6.974, 24.704], [0.57, 5.384, 25.008], [4.386, 6.003, 20.609], [2.99, 3.746, 23.193], [1.584, 1.728, 21.293], [5.977, 0.685, 25.808], [4.131, 3.821, 21.375], [1.867, 9.014, 21.448], [8.847, 1.904, 25.508], [7.126, 5.273, 23.61], [1.255, 4.878, 19.572], [8.236, -0.186, 24.078], [9.207, 0.932, 20.531], [4.519, 3.882, 24.702], [6.133, 7.144, 20.718], [2.67, 1.732, 17.062], [3.857, 0.66, 19.489], [0.81, 7.01, 19.813], [3.676, 1.959, 24.871], [5.966, 9.916, 15.653], [5.849, 6.512, 18.578], [1.609, 7.191, 13.46], [5.748, 5.711, 24.984], [2.93, 0.09, 23.279], [1.883, 5.409, 23.439], [4.612, 4.927, 18.672], [6.918, 8.995, 21.447], [6.208, 3.238, 25.488], [4.202, 1.941, 21.84], [6.39, 3.796, 15.685], [4.558, 8.64, 20.807], [9.514, 6.916, 20.936], [7.037, 1.752, 24.568], [8.089, 3.221, 20.698], [10.572, 0.664, 14.499], [7.977, 0.546, 14.454], [2.662, 1.22, 14.615], [3.049, 8.299, 18.6], [5.627, 1.263, 17.789], [9.734, 1.638, 17.078], [9.691, 8.954, 20.986], [10.54, 6.359, 15.148], [2.339, 4.133, 16.328], [3.259, 9.246, 14.618], [5.966, 5.694, 15.252], [4.52, 7.814, 16.51], [5.683, 1.935, 14.941], [6.01, 5.624, 12.81], [1.311, 5.283, 12.087], [8.212, 8.802, 16.162], [0.945, 8.552, 17.755], [5.66, 7.178, 22.881], [3.09, 3.57, 19.62], [8.2, 5.928, 17.773]]}, "run_times": ["melt and quench of 2 cells with the learned potential PET-MAD, 64 runs (165 atoms): 3,746 to 5,618 s each on 4 vCPUs (AMD EPYC).", "r²SCAN relaxation, 124 runs (165 atoms): 135 to 843 s each on 16 vCPUs (AMD EPYC, Intel Xeon).", "HSE06 single point, 4 runs (165 atoms): 507 to 550 s each on 16 vCPUs (AMD EPYC)."]}